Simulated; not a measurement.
{"material": "amorphous SiO₂/largely crystalline HfO₂ with an oxide layer of 75% Ba and 25% Ti", "family": "dipole layers between amorphous silica and largely crystalline hafnia", "design": {"dopant": "Ba", "codopant": "Ti", "share": 25}, "added_cations_1e14_per_cm2": {"Ba": 5.44, "Ti": 1.81}, "method": "Learned potentials made this structure. NEP89 quenched the two films, and PET-MAD relaxed them, and then, with every mass set to 25 u, melted the middle of the stack at 5000 K, held it at 3200 K for 4.5 ps, cooled it to 1400 K in 9 ps and then to 100 K, and relaxed it. r²SCAN at 500 eV (PAW, Γ point, dipole correction) then relaxed it for up to 12 steps, towards 0.12 eV/Å. Atoms tagged 0 stayed where the potentials put them, and those tagged 2 moved as one body. The undoped stacks' and crystalline oxides' values were calculated beforehand in the DFT code, with the same PAW files. A threshold shift is the vacuum step of a blank, which is the same stack with a layer of HfO₂, less this stack's.", "check_against_measurements": "This method missed its check: for six elements, differences between mean shifts were 0.32 V off, where 0.25 was allowed and predicting no change gives 0.44. That supports a large change's direction, and not its size. The other quantities are unchecked. No measured shift was compared for Ba. Measured with Ti alone, in other stacks: about +0.25 V for 1 nm of its oxide (Maeng et al., Applied Physics Letters 96, 082905, 2010).", "limits": "There is no silicon channel, gate metal or fixed charge, and the layer was put at the interface by hand. The potentials have no explicit long-range electrostatics. PET-MAD's energies favour large dipoles more than r²SCAN's do, so it probably exaggerates differences between layers. The slab's free faces can set its gap. The melt's height is fixed by an assumed volume for each oxide, which the added thickness mostly repeats.", "note": "This is one small glass. Its step scatters from glass to glass by 0.6 to 1.2 V, depending on the layer, so only the mean of many is a prediction. A state's shares are as the DFT code divides it among the atoms, and another division would give other shares.", "zero_of_the_shifts": "The blank only adds HfO₂ to HfO₂, which should shift nothing, yet its vacuum step lies 0.26 ± 0.05 V from that of the stack with no layer, for an unknown cause. So the zero of these shifts is unsure by about that much, and those from the blank were mostly more negative than the measured ones.", "threshold_shift_of_all_cells_V": {"mean": -1.033, "standard_error": 0.081, "cells": 127, "mean_from_the_stack_with_no_layer": -0.768}, "r2SCAN": {"vacuum_step_hafnia_less_silica_eV": -0.229, "slab_gap_eV": 3.414, "highest_filled_state_shares": {"O": 0.94, "Si": 0.0, "Hf": 0.03, "Ba": 0.01, "Ti": 0.01}, "lowest_empty_state_shares": {"O": 0.2, "Si": 0.0, "Hf": 0.04, "Ba": 0.0, "Ti": 0.75}, "threshold_shift_V": -0.787, "largest_force_left_eV_per_angstrom": 0.102, "dopants": {"Ba": {"effective_coordination_number": 5.26, "oxygen_bond_angstrom": 2.68, "share_of_its_oxygens_on_Si": 0.68, "share_of_its_oxygens_on_Hf": 0.36}, "Ti": {"effective_coordination_number": 4.74, "oxygen_bond_angstrom": 1.896, "share_of_its_oxygens_on_Si": 0.1, "share_of_its_oxygens_on_Hf": 0.9}}, "Si_O_Si_bridges": 43, "oxygens_on_one_Si": 10, "O_O_bonds": 0}, "structure_from_the_learned_potentials": {"cell_angstrom": [10.5, 10.5, 30.0], "elements": "O Si O O O Si Si Si Si O O Si O O O O Si O O O O O O Si O Si O O O O O Si O O O O Si O O Si O O Si O Si Si O O O Si Si Si Si O Si Si O Si O O O Si Si O O O O O O O O O O Hf O O O Hf Hf Hf O O O Hf O O O O Hf Hf Hf Hf O Hf Hf O O O O O Hf Hf O O O Hf Hf Hf O O O O O O O Hf O O O O O O O Hf O O Hf Hf Hf O O Hf O O O O Hf O O O O O O Hf O O Ba O O O Ba Ba O O O O O Ba Ba Ti Ti Ba", "tags": "100111011111110000011000110101110111101010111000010100011101000001110001222211122121211111112122112221212221222211121112211212122111221122112212111111111111111111", "positions_angstrom": [[7.701, 0.94, 12.339], [4.524, 10.298, 6.043], [1.972, 4.996, 6.589], [3.459, 0.08, 10.003], [4.858, 6.131, 10.095], [4.33, 3.244, 12.342], [3.104, 3.962, 7.159], [9.735, 7.146, 12.345], [6.908, 7.356, 13.241], [1.087, 8.701, 10.275], [6.994, 9.529, 19.062], [1.856, 8.628, 11.73], [5.622, 2.378, 12.784], [8.527, 2.401, 10.303], [4.598, 0.019, 7.681], [3.506, 0.895, 5.38], [0.924, 6.164, 7.054], [7.426, 4.479, 6.436], [9.435, 8.549, 8.753], [9.645, 5.65, 13.066], [6.867, 1.367, 14.801], [1.912, 10.171, 6.985], [0.801, 6.593, 8.624], [9.848, 1.529, 6.387], [0.724, 7.738, 12.653], [5.082, 7.574, 15.625], [3.828, 8.836, 5.819], [0.135, 3.985, 10.576], [4.62, 3.964, 6.492], [2.898, 2.551, 12.387], [4.267, 4.61, 13.235], [0.032, 7.694, 9.548], [3.237, 8.404, 8.338], [3.68, 3.708, 15.72], [4.935, 5.955, 15.376], [2.32, 5.734, 14.608], [7.104, 2.03, 13.375], [7.57, 10.186, 7.636], [7.112, 5.758, 13.499], [2.565, 8.672, 6.863], [2.233, 9.926, 12.493], [9.697, 3.078, 6.794], [8.232, 4.805, 12.809], [8.39, 7.931, 12.815], [3.72, 5.01, 14.787], [2.15, 1.126, 6.263], [9.974, 0.565, 7.701], [9.91, 5.659, 6.67], [6.497, 2.114, 7.023], [4.752, 4.642, 9.51], [7.138, 0.727, 6.453], [8.853, 1.082, 11.185], [8.919, 4.444, 7.142], [8.658, 4.427, 8.761], [4.135, 9.626, 8.966], [9.094, 3.913, 10.218], [5.224, 8.72, 9.833], [4.756, 7.552, 10.84], [6.092, 4.233, 8.638], [5.794, 7.633, 12.1], [2.488, 2.455, 7.159], [8.942, 10.105, 8.519], [6.124, 3.7, 7.095], [1.508, 7.546, 6.38], [8.492, 1.073, 5.608], [8.06, 4.732, 11.227], [8.627, 10.445, 10.049], [9.75, 6.911, 10.739], [3.309, 4.565, 8.625], [6.03, 0.002, 5.507], [0.724, 1.404, 5.53], [4.555, 3.663, 10.766], [3.594, 2.754, 22.802], [5.344, 3.87, 23.083], [0.098, 5.28, 22.601], [5.338, 5.241, 24.552], [0.126, 9.561, 18.685], [3.749, 2.02, 16.713], [6.905, 5.465, 20.481], [7.097, 1.287, 24.193], [7.095, 0.03, 22.611], [10.301, 1.641, 19.29], [1.843, 10.491, 24.565], [5.446, 2.623, 19.299], [7.092, 8.004, 22.794], [8.458, 3.148, 17.248], [1.846, 4.023, 20.998], [2.017, 6.386, 19.856], [1.805, 2.716, 19.235], [3.573, 10.479, 20.371], [8.861, 8.371, 18.787], [0.284, 5.577, 20.451], [3.583, 5.281, 22.602], [8.857, 3.105, 19.178], [8.848, 3.869, 23.086], [8.841, 5.244, 24.553], [1.861, 9.307, 21.002], [5.639, 7.64, 17.138], [8.85, 10.491, 24.563], [5.345, 10.492, 24.566], [5.342, 9.122, 23.093], [5.469, 8.181, 19.099], [3.592, 0.03, 22.609], [3.821, 8.413, 15.246], [0.097, 2.754, 22.804], [3.588, 6.532, 24.187], [1.845, 3.871, 23.09], [0.282, 10.456, 20.499], [0.096, 0.032, 22.605], [0.091, 8.006, 22.797], [5.348, 2.434, 24.613], [1.837, 7.684, 24.617], [6.924, 4.202, 18.969], [5.354, 4.06, 20.98], [7.489, 1.733, 19.842], [3.596, 1.285, 24.193], [3.546, 0.875, 15.262], [5.39, 9.249, 20.99], [5.061, 6.532, 20.241], [1.847, 2.434, 24.62], [5.343, 7.682, 24.615], [0.172, 4.203, 18.966], [9.271, 7.43, 17.18], [7.09, 6.534, 24.182], [0.849, 9.904, 15.936], [7.087, 5.28, 22.597], [3.501, 5.267, 20.456], [8.843, 9.122, 23.089], [0.097, 1.283, 24.193], [1.625, 2.002, 17.303], [3.632, 1.474, 18.831], [0.042, 0.58, 17.163], [7.099, 2.755, 22.799], [8.838, 7.684, 24.614], [3.777, 9.162, 18.882], [5.3, 1.154, 20.676], [1.841, 9.122, 23.09], [3.59, 8.005, 22.803], [6.388, 8.007, 14.621], [7.315, 6.951, 19.214], [1.841, 5.242, 24.564], [8.846, 2.435, 24.62], [8.815, 9.756, 20.896], [0.091, 6.536, 24.187], [3.606, 3.917, 18.962], [5.729, 2.12, 17.365], [4.624, 10.177, 13.481], [10.303, 1.036, 11.793], [8.485, 0.235, 17.402], [8.792, 4.376, 20.869], [1.607, 7.702, 16.641], [1.657, 1.66, 10.168], [3.212, 7.659, 11.461], [8.09, 3.355, 13.498], [9.567, 1.561, 15.594], [9.748, 7.156, 20.1], [1.894, 1.27, 20.606], [7.569, 5.654, 16.706], [1.142, 1.183, 14.028], [7.932, 1.578, 16.377], [6.965, 0.087, 20.585], [1.798, 5.173, 12.109]]}, "structure_after_r2SCAN": {"cell_angstrom": [10.5, 10.5, 30.0], "elements": "O Si O O O Si Si Si Si O O Si O O O O Si O O O O O O Si O Si O O O O O Si O O O O Si O O Si O O Si O Si Si O O O Si Si Si Si O Si Si O Si O O O Si Si O O O O O O O O O O Hf O O O Hf Hf Hf O O O Hf O O O O Hf Hf Hf Hf O Hf Hf O O O O O Hf Hf O O O Hf Hf Hf O O O O O O O Hf O O O O O O O Hf O O Hf Hf Hf O O Hf O O O O Hf O O O O O O Hf O O Ba O O O Ba Ba O O O O O Ba Ba Ti Ti Ba", "tags": "100111011111110000011000110101110111101010111000010100011101000001110001222211122121211111112122112221212221222211121112211212122111221122112212111111111111111111", "positions_angstrom": [[7.704, 0.969, 12.332], [4.524, 10.298, 6.043], [1.972, 4.996, 6.589], [3.436, 0.081, 9.982], [4.875, 6.141, 10.083], [4.355, 3.275, 12.366], [3.104, 3.962, 7.159], [9.732, 7.166, 12.343], [6.909, 7.379, 13.243], [1.088, 8.699, 10.272], [7.03, 9.563, 19.076], [1.865, 8.627, 11.719], [5.647, 2.412, 12.808], [8.54, 2.416, 10.3], [4.598, 0.019, 7.681], [3.506, 0.895, 5.38], [0.924, 6.164, 7.054], [7.426, 4.479, 6.436], [9.435, 8.549, 8.753], [9.643, 5.671, 13.07], [6.919, 1.376, 14.812], [1.912, 10.171, 6.985], [0.801, 6.593, 8.624], [9.848, 1.529, 6.387], [0.73, 7.743, 12.641], [5.088, 7.609, 15.629], [3.828, 8.836, 5.819], [0.13, 4.018, 10.608], [4.62, 3.964, 6.492], [2.932, 2.564, 12.425], [4.286, 4.646, 13.249], [0.031, 7.693, 9.551], [3.237, 8.404, 8.338], [3.797, 3.7, 15.726], [4.972, 5.984, 15.392], [2.344, 5.698, 14.679], [7.129, 2.051, 13.389], [7.57, 10.186, 7.636], [7.108, 5.783, 13.491], [2.565, 8.672, 6.863], [2.237, 9.932, 12.476], [9.697, 3.078, 6.794], [8.227, 4.829, 12.811], [8.392, 7.957, 12.815], [3.77, 5.016, 14.821], [2.15, 1.126, 6.263], [9.974, 0.565, 7.701], [9.91, 5.659, 6.67], [6.497, 2.114, 7.023], [4.753, 4.646, 9.515], [7.138, 0.727, 6.453], [8.866, 1.101, 11.188], [8.919, 4.444, 7.142], [8.658, 4.427, 8.761], [4.135, 9.626, 8.966], [9.093, 3.932, 10.228], [5.222, 8.728, 9.833], [4.76, 7.554, 10.84], [6.092, 4.233, 8.638], [5.794, 7.65, 12.101], [2.488, 2.455, 7.159], [8.942, 10.105, 8.519], [6.124, 3.7, 7.095], [1.508, 7.546, 6.38], [8.492, 1.073, 5.608], [8.052, 4.75, 11.229], [8.653, 10.46, 10.051], [9.741, 6.921, 10.741], [3.309, 4.565, 8.625], [6.03, 0.002, 5.507], [0.724, 1.404, 5.53], [4.56, 3.681, 10.781], [3.629, 2.8, 22.828], [5.379, 3.916, 23.109], [0.132, 5.326, 22.628], [5.372, 5.287, 24.578], [0.151, 9.578, 18.717], [3.8, 2.019, 16.746], [6.937, 5.495, 20.504], [7.132, 1.333, 24.219], [7.13, 0.076, 22.637], [10.337, 1.663, 19.308], [1.878, 10.537, 24.591], [5.486, 2.652, 19.337], [7.126, 8.05, 22.82], [8.488, 3.184, 17.261], [1.886, 4.049, 21.019], [2.041, 6.395, 19.857], [1.844, 2.746, 19.26], [3.605, 10.513, 20.4], [8.885, 8.39, 18.816], [0.315, 5.588, 20.477], [3.617, 5.327, 22.628], [8.889, 3.13, 19.192], [8.883, 3.915, 23.112], [8.876, 5.29, 24.579], [1.894, 9.346, 21.024], [5.631, 7.697, 17.145], [8.884, 10.537, 24.589], [5.38, 10.538, 24.592], [5.377, 9.168, 23.119], [5.498, 8.22, 19.118], [3.626, 0.076, 22.635], [3.818, 8.421, 15.221], [0.132, 2.8, 22.83], [3.623, 6.578, 24.213], [1.88, 3.917, 23.116], [0.31, 10.485, 20.526], [0.131, 0.078, 22.631], [0.125, 8.052, 22.823], [5.383, 2.48, 24.639], [1.872, 7.73, 24.643], [6.964, 4.235, 18.994], [5.39, 4.097, 21.0], [7.539, 1.759, 19.874], [3.631, 1.331, 24.219], [3.609, 0.875, 15.294], [5.433, 9.274, 21.006], [5.088, 6.557, 20.234], [1.882, 2.48, 24.646], [5.377, 7.728, 24.641], [0.206, 4.217, 18.986], [9.29, 7.463, 17.208], [7.124, 6.58, 24.208], [0.908, 9.921, 15.991], [7.122, 5.326, 22.624], [3.534, 5.298, 20.476], [8.877, 9.168, 23.115], [0.131, 1.329, 24.219], [1.683, 2.017, 17.326], [3.675, 1.507, 18.878], [0.092, 0.601, 17.198], [7.133, 2.801, 22.825], [8.873, 7.73, 24.64], [3.804, 9.2, 18.907], [5.347, 1.18, 20.704], [1.875, 9.168, 23.116], [3.625, 8.051, 22.829], [6.389, 8.044, 14.615], [7.334, 6.982, 19.223], [1.876, 5.288, 24.59], [8.881, 2.481, 24.646], [8.846, 9.772, 20.922], [0.125, 6.582, 24.213], [3.645, 3.954, 18.978], [5.768, 2.124, 17.413], [4.639, 10.198, 13.472], [10.31, 1.072, 11.813], [8.526, 0.269, 17.422], [8.824, 4.4, 20.886], [1.669, 7.736, 16.789], [1.682, 1.698, 10.225], [3.216, 7.657, 11.452], [8.111, 3.379, 13.504], [9.642, 1.589, 15.62], [9.77, 7.154, 20.112], [1.924, 1.3, 20.627], [7.562, 5.683, 16.755], [1.183, 1.164, 14.063], [7.995, 1.607, 16.391], [7.003, 0.111, 20.611], [1.782, 5.163, 12.22]]}, "run_times": ["melt and quench of 2 cells with the learned potential PET-MAD, 64 runs (162 atoms): 2,388 to 5,431 s each on 4 vCPUs (AMD EPYC, Intel Xeon).", "r²SCAN relaxation, 127 runs (162 atoms): 102 to 823 s each on 16 vCPUs (AMD EPYC, Intel Xeon).", "HSE06 single point, 4 runs (162 atoms): 502 to 1,070 s each on 16 vCPUs (AMD EPYC, Intel Xeon)."]}